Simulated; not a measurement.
{"formula": "CaPdGa2Ge", "space_group": "Imm2", "property": "optical response and colour of a metal", "method": {"name": "r²SCAN", "program": "dft", "known_error": "In our tests on 21 metals, its reflectance near 633 nm missed the measured one by 4 percentage points in the median, but by 19 to 28 in copper, TiN and AuAl₂, and in an earlier test by 38 in VN."}, "notes": ["The spectrum is that of independent particles, without local fields or spin–orbit coupling. The free electrons' damping isn't calculated, but taken as 0.1 eV. The transitions between bands are smeared by 0.1 eV, and their lifetimes, which would smooth peaks and dips, are left out.", "A reflectance is a flat surface's at normal incidence, and the colour is that of its mirror reflection in daylight. They and ε are means over polarisations. The film is free-standing and has that mean ε, and the sunlight is AM1.5G. The sphere is far smaller than the wavelength, and a value for a range is a mean over photon energy. The dip is the lowest clear local minimum from 390 to 750 nm, and its place is only rough.", "The lowest plasmon is taken as the first energy at which ε₁ rises through zero with an ε₂ under 2, or under 5 if that zero is sharp. The strongest peak of energy loss can lie far higher. Over 8 eV ε₁ often grazes zero, so the plasmon can be many eV wide, and another zero could have counted. Its energy hasn't been tested against measurement."], "structure": {"cell": {"a": 4.1, "b": 4.235, "c": 10.832}, "sites": [["Ca", "2a", 0, 0, 0], ["Pd", "2b", 0, 0.5, 0.256], ["Ga", "2a", 0, 0, 0.6173], ["Ga", "2b", 0, 0.5, 0.7488], ["Ge", "2a", 0, 0, 0.389]], "relaxed_in": "r²SCAN", "starting_structure": "a calculated one from the Alexandria database"}, "values": {"unscreened_plasma_energy_of_free_electrons_eV": 4.91, "least_unscreened_plasma_energy_over_polarisations_eV": 4.74, "polarisation_of_plasmon_and_onset": "none, as they are those of the mean ε", "lowest_plasmon_eV": 14.28, "interband_onset_eV": null, "reflectance_percent": {"450 nm": 53, "550 nm": 53, "633 nm": 48, "650 nm": 47}, "permittivity_at_633_nm": {"ε1": 5.3, "ε2": 18}, "dip_in_reflectance": {"wavelength_nm": 720, "reflectance_percent": 46}, "interband_ε2": {"0.5 eV": 15, "0.75 eV": 19, "1 eV": 20, "1.25 eV": 21, "1.5 eV": 17, "2 eV": 18, "3 eV": 16, "5 eV": 7.4}, "colour_CIELAB": {"L*": 77, "a*": -3, "b*": -1, "C*": 3}, "sunlight_absorbed_by_an_opaque_piece_percent": 45, "daylight_through_a_10_nm_film_percent": 23, "width_of_hyperbolic_range_eV": 0.0, "absorption_of_a_small_sphere_in_water_um2_per_um3": {"400 to 700 nm": 13, "700 to 1350 nm": 7.2}, "mean_interband_ε2_from_800_to_2500_nm": 19}, "ground_state": {"method": "r²SCAN", "program": "dft", "energy_above_hull_meV_per_atom": 33, "magnetic_order": "none"}, "notes_on_the_results": {"notes": ["The free electrons' plasma energy is 4.91 eV (5.1 along a, 4.9 along b and 4.7 along c). The mean ε₁ first rises through zero at 1.17 eV, but with an ε₂ of 22 that is too damped to count as a plasmon. The lowest zero that is sharp, or has little loss, is the plasmon at 14.28 eV.", "Up to 8 eV, the mean ε₂ of the transitions between bands has local peaks of 21 at 1.2 eV and 20 at 2.2 eV. It is already over 1 at 0.3 eV, the lowest energy that is looked at, so no onset is given. A clear window, in which it stays under 1 just above the plasmon, is looked for only where the plasmon lies under 5 eV.", "At 633 nm, by axis, ε is 9.2 + 15i along a, 6.7 + 13i along b and −0.01 + 27i along c. Depending on the polarisation, it reflects 43% along a, 41% along b and 59% along c, a contrast of 18 points.", "The absorption of a small sphere of it in water has no strong, clear peak between 0.5 and 5 eV, but rises to 64 μm² per μm³ by 5 eV. The sphere's plasmon needs ε₁ near −3.5 and a small ε₂.", "From 1.96 eV to 2.94 eV, ε₁ is negative for one polarisation and positive for another, and that is the widest of several such stretches. But to count as hyperbolic it has to be larger in size than ε₂ in both, and no such range is 0.05 eV wide. Within that stretch it comes nearest at 2.52 eV, where ε is 0.37 + 21i along a, 6.9 + 18i along b and −4.5 + 16i along c.", "The remaining notes are on the crystal's structure and ground state.", "The crystal lies 33 meV per atom above another structure of this formula, one from OQMD in space group I4mm."]}, "run_times": {"this_property": ["r²SCAN single point with independent-particle optics (5 atoms, 768 k-points, 384-point k-mesh for the optics, 73 bands, k·p interpolation between the k-points): 2.3 min on 4 vCPUs (Intel Xeon)."]}}